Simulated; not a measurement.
{"fragment": "RuO", "formula": "RuO", "face": "Ru(10-11)", "about": "Part of a network of reactions for the thermal atomic layer deposition of Ru on itself. The slab was cut from the crystal at rev-vdW-DF2's lattice (a = 2.711, c = 4.276 Å), and is 6.5 Å thick, with its lowest 50% of atoms held. In rev-vdW-DF2 its surface energy is 10% above that of the lowest face that was tried, (0001). In rev-vdW-DF2's tests of this slab with Cl, CO and an adatom, a finer k-mesh than the energies' moved an energy of adsorption by up to 0.02 eV (1.0%), a wider cell (where the site was the same) by 0.008 eV (0.4%), and more held layers by 0.09 eV (4.8%), where the percentages are of those energies' mean size.", "method": "Plane-wave PAW DFT. rev-vdW-DF2 made the structures and vibrations, from starts that learned potentials proposed, and r²SCAN+rVV10, optB88-vdW and RPBE are single points on those structures. optB88-vdW is close kin to rev-vdW-DF2, so their agreement shows little, and RPBE has no dispersion, so it binds large fragments too weakly. A star marks what is adsorbed. Each fragment is alone in its cell on a clean face, where a film that grows is crowded and rough. Energies are electronic, with no zero-point energy unless they say so. The slab is Ru56, with its lowest 28 atoms held, in a cell of 0.93 nm² by 22.5 Å, with a dipole correction. Its k-mesh is 2×2 shifted for structures and 3×3 for energies, which are extrapolated from a Gaussian smearing of 0.2 eV. Each energy had a search for lower electronic states. rev-vdW-DF2's also tested for a magnet, and the other methods have spin only where it found one. Free molecules and solids were relaxed in rev-vdW-DF2 too, in cells and meshes of their own, and each method has one cutoff for them and the slab. Atoms count as bonded within 1.22 times the sum of their covalent radii plus 0.1 Å, and hollows of different stacking aren't told apart. Wavenumbers are with the slab held still, so by the reduced mass the stretch of a bond to one of its atoms is too low, by up to about half where that atom is much the lighter.", "search": "The learned potential PET-MAD relaxed 40 starts, which were made by docking it at random sites. It then tried 16 changes to the lowest. Another learned potential relaxed 48 more starts. DFT relaxed 4 of the proposed structures.", "known_errors": ["Against 9 binding energies of H, O and small molecules on Ru, Rh and Ir, derived from measurements, the mean absolute error was 0.33 eV (29% of the mean size) in rev-vdW-DF2, 0.49 (43%) in r²SCAN+rVV10, 0.33 (29%) in optB88-vdW and 0.29 (25%) in RPBE. In rev-vdW-DF2, all of them were too strong. RPBE's error is mostly that of NH₃ and two alkanes, which it binds too weakly or not at all. In rev-vdW-DF2, 7 differences between them of over 0.2 eV (0.61 on average) were 25% off, and 100% had the right sign. So rev-vdW-DF2 missed our pass mark (0.2 eV and 25%, with differences under 50% off and 85% right in sign). Trends between faces are barely tested. No measured case had a halogen, a precursor or a large ligand, or was on Mo or a compound.", "In all 26 whole reactions that were checked against tabulated enthalpies (of metal halides, carbonyls and RuO₄), all four methods put the way from the gaseous precursor to the film too far uphill, by a mean 1.6 to 1.9 eV a molecule (47% to 57% of the mean size). Their spread doesn't show this error, and how it's shared among the steps is unknown.", "A random 75 early fragments were searched again, about three times as hard and from another seed. In rev-vdW-DF2 that found a state over 0.1 eV lower (3% of a mean formation energy) in 6 of them, by at most 0.8 eV. The larger ones among them had had about 50 to 65 starts on PET-MAD, where later ones have 112."], "formation_energy_eV": {"reaction": "Ru(solid) + H2O(g) → RuO* + H2(g)", "rev-vdW-DF2": 0.38, "r²SCAN+rVV10": 0.34, "optB88-vdW": 0.29, "RPBE": 0.66, "range": "0.37 eV, 89% of their mean size (0.09 eV without RPBE)", "signs": "agree"}, "in_rev-vdW-DF2": {"bonded": "Ru to 4 Ru; O to 2 Ru", "bonds_to_the_slab_Å": {"Ru1–Ru(s)": [2.41, 2.41, 2.61, 2.61], "O2–Ru(s)": [2.04, 2.04]}, "own_bonds_Å": {"Ru1–O2": 1.97}, "bader_charge_e": -0.58, "bader_charges_e": {"Ru1": 0.26, "O2": -0.85}, "work_function_eV": {"clean": 5.2, "with_it": 5.06}, "d_band_centre_of_the_bonded_atoms_when_clean_eV": -1.38, "largest_move_of_a_slab_atom_Å": 0.14, "wavenumbers_cm-1": "125 148 198 317 354 535", "poses_and_their_eV_above_it_on_the_structures_mesh": [["Ru to 4 Ru; O to 2 Ru", 0.0], ["Ru to 4 Ru", 0.03], ["Ru to 4 Ru; O to 2 Ru", 0.21]], "structure_Å": "Ru1 0.00 0.00 1.45; O2 -1.96 0.00 1.66; Ru(s) 0.86 1.45 -0.27; Ru(s) 0.86 -1.45 -0.27; Ru(s) -1.79 1.36 0.14; Ru(s) -1.80 -1.36 0.14"}, "run_times": ["a search for a fragment's poses with the learned potential PET-MAD (58 atoms): 75 s on 16 vCPUs (AMD EPYC).", "relaxations with a learned potential, and not DFT (58 atoms): 5 s on one shared H100.", "rev-vdW-DF2 relaxation of a slab, 5 runs (56 to 58 atoms): 27 to 133 s each on 16 vCPUs (AMD EPYC, Intel Xeon).", "rev-vdW-DF2 single point on a slab, with a search for lower electronic states, 4 runs (56 to 58 atoms): 19 to 444 s each on 16 vCPUs (AMD EPYC, Intel Xeon).", "r²SCAN+rVV10 single point on a slab, with a search for lower electronic states, 2 runs (56 to 58 atoms): 134 to 365 s each on 16 vCPUs (AMD EPYC, Intel Xeon).", "optB88-vdW single point on a slab, with a search for lower electronic states, 2 runs (56 to 58 atoms): 45 to 95 s each on 16 vCPUs (AMD EPYC, Intel Xeon).", "RPBE single point on a slab, with a search for lower electronic states, 2 runs (56 to 58 atoms): 28 to 65 s each on 16 vCPUs (AMD EPYC, Intel Xeon).", "rev-vdW-DF2 force constants of an adsorbate by finite differences in the DFT code (58 atoms): 226 s on 16 vCPUs (Intel Xeon)."]}